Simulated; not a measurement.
{"formula": "Tb3WO6(BO3)", "space_group": "P6_3", "property": "point defect", "of": {"defect": "N on O's site", "site": ["O", "6c", 0.1337, 0.619, 0.2245]}, "method": {"name": "r²SCAN supercell at one k-point, searched from several starting structures in PBEsol, relaxed in VASP, given its energies by single points in our DFT code, corrected for its size, and set against HSE06's band edges", "program": "VASP 6.6.1 for the supercells' structures, with our DFT code for their energies, our DFT code for the band edges and the permittivity, and pydefect 0.10.1 for the correction", "known_error": "Twenty-four acceptors' levels were 0.26 eV from measured ones on average, and mostly too deep; formation energies were 0.5 eV off for Schottky and Frenkel pairs, nearly all in halides, and a like calculation of neutral oxygen vacancies was 0.8 eV off. All those tests but the oxygen vacancies' had VASP's energies for the supercells, and not our DFT code's. The cells weren't relaxed again in our DFT code, which would usually change the energies only slightly. A capture's relaxation and emission peak are more sensitive to that."}, "notes": ["A real Tb ion may take a hole itself, and turn tetravalent, so a state or level that has holes on other atoms may not be real.", "The remaining notes are on the crystal's structure and ground state.", "Tb is calculated as trivalent, with its 4f electrons held in the core, so their moment and levels are left out. Its PAW file is pslibrary's, regenerated with an added f projector that was set by agreement with VASP.", "Tb's filled 4f level can really lie above the anions' bands, and narrow the gap greatly.", "The gap in r²SCAN is usually too narrow, unless a real 4f level lies inside it.", "The ground state's values with spin–orbit coupling are our DFT code's without it, plus the changes that VASP finds in r²SCAN, since our DFT code can't add it with our PAW files that hold 4f electrons in the core."], "caution": "Some of these results are doubtful; see the notes after them.", "values": {"host_band_gap_eV": 4.86, "stable_charges": [3, 2, 1, 0, -1], "transition_levels": [{"charges": "+3/+2", "above_valence_band_eV": null, "below_conduction_band_eV": null}, {"charges": "+2/+1", "above_valence_band_eV": 1.74, "below_conduction_band_eV": 3.12}, {"charges": "+1/0", "above_valence_band_eV": 1.89, "below_conduction_band_eV": 2.97}, {"charges": "0/-1", "above_valence_band_eV": 2.01, "below_conduction_band_eV": 2.85}], "formation_energy_with_fermi_level_at_valence_band_top_eV": {"+3": null, "+2": null, "+1": null, "0": 2.81, "-1": 4.82}, "formation_energy_with_fermi_level_in_mid_gap_eV": 2.39, "growth_for_these_energies": {"favours_the_defect": "most", "chemical_potentials_from_elements_at_0_K_eV": {"N": -1.03, "O": -3.5}, "in_equilibrium_with": ["N₂ gas at 1000 K and 1 bar", "elemental W", "solid Tb₂WO₆ from the Materials Project", "solid Tb₆WO₁₂ (structure by analogy)"]}, "unpaired_electrons": {"+3": null, "+2": null, "+1": null, "0": 1, "-1": 0}, "capture_of_a_carrier": {"charge_before": 0, "captures": "electron", "zero_phonon_line_eV": 2.85, "relaxation_energy_eV": null, "mean_phonon_energy_meV": null, "huang_rhys_factor": null, "classical_barrier_to_nonradiative_capture_eV": null, "emission_peak_if_radiative_eV": null, "emission_width_at_300_K_eV": null}}, "structure": {"cell": {"a": 8.478, "c": 5.363}, "sites": [["Tb", "6c", 0.0833, 0.358, 0], ["W", "2b", "1/3", "2/3", 0.458], ["B", "2a", 0, 0, 0.3368], ["O", "6c", 0.0523, 0.181, 0.3462], ["O", "6c", 0.1337, 0.619, 0.2245], ["O", "6c", 0.1977, 0.7315, 0.6653]], "relaxed_in": "r²SCAN", "starting_structure": "a calculated one from the Materials Project"}, "ground_state": {"method": "r²SCAN", "program": "our DFT code", "energy_above_hull_meV_per_atom": 3, "magnetic_order_without_4f_moments": "none"}, "notes_on_the_results": {"notes": ["Charges from +3 to −1 were calculated, in a supercell of 84 atoms whose images lie 10.0 Å apart. There, at one mean-value k-point, away from Γ, VASP relaxed 17 defect structures with PBEsol, and then, with r²SCAN, the best at each charge that the defect held. A relaxation stops, often at its first step in the second functional, once it is predicted to gain under 4 meV more in the first or 8 meV in the second, and that gain is counted. One that runs out of steps may have up to 50 meV left. The size correction (after Kumagai and Oba) uses a static permittivity of 14.2 to 15.8 by axis. Of three sites it is on the one that is lowest at a charge of −1, by 0.16 and 0.56 eV in PBEsol. Its other charges were started only there, and on another site its levels may differ.", "Aligned by the mean electrostatic potential, HSE06's valence-band top lies 0.74 eV below r²SCAN's, and its conduction-band bottom 0.40 eV above r²SCAN's, whose gap is 3.72 eV with the supercell's settings. These values leave out spin–orbit coupling, which narrows the ground state's gap by 0.06 eV. The 4f electrons of Tb are held in the core, so any band edge, level or trapping that they would bring is left out. Unless it is said below, a deep level stays put while those edges move, so its depth changes by that edge's shift.", "The formation energies and levels are from single points in our DFT code with r²SCAN, at the same k-point, on the structures that VASP relaxed: the perfect cell's and the defect's at charges of +3, +2, +1, 0 and −1. The elements' energies are our DFT code's too, as the chemical potentials are. The structures, the spins, the orbitals that decide which states count and the relaxation that follows a capture are VASP's. So are r²SCAN's own gap and band edges above, and the energy by which the perfect crystal traps a carrier, which therefore compares only roughly with the energies here. Our DFT code holds the 4f electrons of Tb in the core too, with an f projector that was set by agreement with VASP.", "At a charge of −1, it has 1 W at 1.85 Å and 3 Tb at 2.38 to 2.48 Å, where O had 1 W at 1.98 Å and 3 Tb at 2.36 to 2.50 Å. At a charge of 0, with one unpaired electron and 55% of the atoms' spin on one N, it has 1 W at 1.96 Å, 1 O at 2.37 Å and 3 Tb at 2.46 to 2.52 Å, where O had 1 W at 1.98 Å, 3 Tb at 2.36 to 2.50 Å and 1 O at 2.50 Å. At a charge of +1, it has 1 O at 1.57 Å, 1 W at 1.92 Å and 2 Tb at 2.39 to 2.62 Å, where O had 1 W at 1.98 Å and 3 Tb at 2.36 to 2.50 Å (of which 1 Tb is now 2.87 Å away), and lies 0.5 Å off the site. At a charge of +2, with one unpaired electron and 61% of the atoms' spin on one N, it has 1 O at 1.39 Å, 1 W at 2.06 Å and 1 Tb at 2.41 Å, where O had 1 W at 1.98 Å and 3 Tb at 2.36 to 2.50 Å (of which 2 Tb are now 2.67 to 3.14 Å away), and lies 0.7 Å off the site. At a charge of +3, it has 1 O at 1.27 Å, 1 W at 2.05 Å and 1 Tb at 2.42 Å, where O had 1 W at 1.98 Å and 3 Tb at 2.36 to 2.50 Å (of which 2 Tb are now 3.01 to 3.23 Å away), and lies 1.0 Å off the site.", "The competing phases have Tb only as trivalent, so a real phase with another valence could raise the defect's least cost. These energies put the crystal 3 meV per atom above its competing phases of other formulas, which is within the functional's error, so it is taken as level with them, which narrows the chemical potentials' range or fixes them.", "At a charge of 0 the defect can capture an electron from the conduction-band bottom, which frees 2.85 eV. The energy that the atoms then give to phonons is too sensitive to the small forces that were left on the initial structure, so it isn't given, and nor is what follows from it. Any error in HSE06's gap passes into these energies. The electron is taken from its band's edge, though by this method it first traps itself in this crystal, by 0.55 eV, which would lower the zero-phonon line by as much.", "N₂ and O₂ are taken as no richer than at 1000 K and 1 bar, and all else is at 0 K. With the Fermi level near enough to the valence-band top, or less than 0.04 eV below the conduction-band bottom, its energy is below zero, so it would form until it had pushed the Fermi level back.", "The level (+3/+2) lies inside r²SCAN's own valence band, and would leave the gap if it moved with that edge to HSE06's. By this method, the last hole at a charge of +3 is bound hardly more deeply, if at all, than one that traps itself in the perfect crystal, which gains 0.75 eV with its self-interaction avoided. So it may belong or pass to the host, and that charge may not be stable. The charges +1 and 0 came out stable by no more than this method's error, so they may not all be stable. Only the nearest neighbours are listed, so longer bonds may be left out. In such a compound of W, HSE06's gap may be too wide as well as too narrow, and the levels' depths err with it. The edges' error also passes into the formation energies of charged states, and of those with a shallow or localised carrier.", "With two or more holes, this defect may have a lower structure than the search found, since the atoms around it can then bond or move in more ways than were tried. So the values that this is likeliest to change aren't given, and the others are for the structures that were found."]}, "run_times": {"this_property": ["Our DFT code, r²SCAN single point (28 atoms, 45 k-points): 21 s on 4 vCPUs (AMD EPYC).", "Our DFT code, HSE06 single point with band energies (28 atoms, 36 k-points, bands at 2 k-points): 3.3 min on 16 vCPUs (Intel Xeon).", "Our DFT code, r²SCAN single point with band energies (28 atoms, 96 k-points, bands at 4 k-points): 22 s on 4 vCPUs (Intel Xeon).", "Our DFT code, r²SCAN DFPT Γ-point phonons, permittivity and Born charges with their ground state (28 atoms, 45 k-points): 39 min on 4 vCPUs (AMD EPYC 9R45).", "pydefect, finite-size charge corrections, 20 runs: 2 to 4 s each on 4 vCPUs, summing to 48 s.", "Our DFT code, r²SCAN single point, 6 runs (84 atoms, 1 k-point): from 8 s to 25 s (spin-polarised) on 16 vCPUs (Intel Xeon), summing to 86 s.", "Its runs, timed or not, include those on the perfect crystal, and any on an element, but not those behind its hull of competing phases."]}}